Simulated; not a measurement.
{"formula": "PdSb3", "space_group": "Im-3", "property": "relaxed structure and formation energy", "method": {"name": "r²SCAN+rVV10", "program": "dft"}, "notes": ["A learned potential took the relaxation's first steps, and DFT finished it. No distortion of lower symmetry was looked for, except any that an order of spins or orbitals brings, so the crystal may be unstable against one.", "The values with spin–orbit coupling rest on a further run, with no atom moved. All the others leave it out.", "The hull is built from a list of measured and predicted phases of these elements, in the same method. Most of those were relaxed by a learned potential and then loosely by DFT, which in a few left the potential's cell as it was.", "In our tests the cohesive energies of 22 transition metals missed by 0.4 eV per atom on average, and a compound carries its elements' errors in proportion.", "The states at the Fermi level are averaged over about 0.1 eV.", "The formation energy is relative to fcc Pd (ferromagnetic in r²SCAN+rVV10, unlike the real metal; the moments lower that metal by about 10 meV per Pd atom) and rhombohedral Sb.", "Our list of phases has no other structure of this formula, so none was compared."], "structure": {"cell": {"a": 9.462}, "sites": [["Pd", "8c", 0.25, 0.25, 0.25], ["Sb", "24g", 0, 0.1537, 0.3452]], "relaxed_in": "r²SCAN+rVV10", "before_relaxation": {"source": "a calculated one, made by putting other elements into a structure from the Materials Project or the Crystallography Open Database and relaxing it with the learned potential PET-OMat", "space_group": "Im-3", "cell": {"a": 9.572}, "sites": [["Pd", "8c", 0.25, 0.25, 0.25], ["Sb", "24g", 0, 0.1552, 0.3469]]}}, "values": {"formation_energy_eV_per_atom": -0.23, "energy_above_hull_meV_per_atom": 35, "cohesive_energy_eV_per_atom": 3.44, "band_gap_eV": 0.0, "states_at_fermi_level_per_eV_per_atom": 0.54, "unenhanced_sommerfeld_coefficient_mJ_per_K2_per_mol_of_atoms": 1.27, "density_g_per_cm3": 7.4, "volume_Å3_per_atom": 26.47, "magnetic_order": "none", "formation_energy_with_spin_orbit_eV_per_atom": -0.225, "band_gap_with_spin_orbit_eV": 0.0, "states_at_fermi_level_with_spin_orbit_per_eV_per_atom": 0.55, "dimensions_of_bonding": 3, "is_polar": false, "nearest_neighbours_Å": {"Pd–Sb": 2.69}, "neighbours": {"Pd": "6 Sb at 2.69 Å [octahedron, angles 84 to 96°]", "Sb": "2 Pd at 2.69 Å and 2 Sb at 2.91 and 2.93 Å"}, "lowest_mixture_of_other_formulas": [{"formula": "PdSb2", "space_group": "Pa-3", "share_of_atoms": 0.75, "formation_energy_eV_per_atom": -0.353, "structure_is_from": "the Materials Project"}, {"formula": "Sb", "share_of_atoms": 0.25}], "energy_above_that_mixture_meV_per_atom": 35}, "notes_on_the_results": {"notes": ["The relaxed crystal is itself among the listed phases, one built by analogy with a form of NiSb₃.", "No lower state came from starting with parallel or opposed spins."], "on_the_method": {"known_error": "On compounds with a large volume per atom in our tests, it missed measured formation enthalpies by 0.06 eV per atom and volumes by 1.7% on average. Its competing phases and elements may have used any of our builds. Put on one zero, their energies agreed within 0.13 meV per atom in nine of ten, but about one magnetic run in fifty ended in another state."}}, "run_times": {"relaxation_and_ground_state": ["The learned potential PET-MAD, first guess at the structure, which DFT may not use (16 atoms): 11 s on 4 vCPUs (Intel Xeon).", "r²SCAN+rVV10 single point, 3 runs (16 atoms): from 9 s (5×5×5 k-mesh, light settings) to 16 s (3×3×3 k-mesh, spin-polarised) on 4 vCPUs (AMD EPYC), summing to 36 s.", "r²SCAN+rVV10 single point, 6 runs: from 6 s (16 atoms, 5×5×5 k-mesh, spin-polarised, light settings) to 20 s (32 atoms, 54 k-points, spin-polarised, light settings) on 16 vCPUs, summing to 76 s.", "r²SCAN+rVV10 relaxation (16 atoms, 5×5×5 k-mesh, 5 steps): 11 s on 16 vCPUs (AMD EPYC).", "r²SCAN+rVV10 single point with band energies (16 atoms, 5×5×5 k-mesh, bands at 35 k-points): 9 s on 16 vCPUs (AMD EPYC).", "r²SCAN+rVV10 single point with density of states (16 atoms, 4×4×4 k-mesh, 8×8×8 k-mesh for the density of states): 11 s on 16 vCPUs (AMD EPYC).", "r²SCAN+rVV10+SOC single point with density of states (16 atoms, 4×4×4 k-mesh, 8×8×8 k-mesh for the density of states): 29 s on 16 vCPUs (AMD EPYC).", "Together these used 39 vCPU-minutes."]}}